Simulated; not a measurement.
{"formula": "InAlP2", "space_group": "I-42d", "property": "the gap, split-off energies, and Rashba and valley splittings of an insulator", "method": {"name": "a study of the band edges with spin–orbit coupling, starting from the crystal as relaxed in r²SCAN", "program": "dft", "settings": {"functional": "r2SCAN"}, "run_in": "r²SCAN with spin–orbit coupling", "as_run": ["The DFT code calculated the crystal again in r²SCAN with spin–orbit coupling, self-consistently and with no atom moved."], "in_general": "The DFT code finds the band edges self-consistently with spin–orbit coupling, on the ground state's structure. A Rashba or other linear coefficient is half the slope at which the spins' branches part, from where time reversal joins them. In r²SCAN, split-off energies lie typically 5% under the measurements in Carrier and Wei (arXiv:cond-mat/0403409). One giant Rashba splitting matches Sakano's photoemission (arXiv:1205.3005). The gaps are too narrow. The DFT code gives the levels and spins. Our own scripts take their differences and slopes, and take the crystal field out of a split-off energy by Hopfield's model.", "caveats": ["The real crystal is zinc blende with In and Al at random. This is an ordered model of it, of the chalcopyrite type."]}, "notes": ["The DFT code calculated the crystal again in r²SCAN with spin–orbit coupling, self-consistently and with no atom moved."], "values": {"band_gap_with_spin–orbit_coupling_in_r²SCAN_in_eV": 1.98, "split-off_energy_of_the_valence_edge_in_r²SCAN_in_eV": 0.078, "spin_splitting_at_the_valence_edge_in_r²SCAN_in_meV": 0, "linear_coefficient_of_the_valence_edge's_spin_splitting_in_r²SCAN_in_eV_Å": 0.02, "share_of_Rashba's_pattern_in_the_valence_edge's_spins_in_r²SCAN_in_%": 0, "share_of_the_valence_edge's_spins_on_one_axis_in_r²SCAN_in_%": null, "overall_share_of_the_valence_edge's_spins_on_one_axis_in_r²SCAN_in_%": null, "split-off_energy_of_the_conduction_edge_in_r²SCAN_in_eV": null, "spin_splitting_at_the_conduction_edge_in_r²SCAN_in_meV": 0, "linear_coefficient_of_the_conduction_edge's_spin_splitting_in_r²SCAN_in_eV_Å": 0.11, "share_of_Rashba's_pattern_in_the_conduction_edge's_spins_in_r²SCAN_in_%": 0, "share_of_the_conduction_edge's_spins_on_one_axis_in_r²SCAN_in_%": 50, "overall_share_of_the_conduction_edge's_spins_on_one_axis_in_r²SCAN_in_%": 50, "valley_splitting_of_the_valence_edge_in_r²SCAN_in_meV": 0}, "structure": {"cell": {"a": 5.691, "c": 11.327}, "sites": [["In", "4a", 0, 0, 0], ["Al", "4b", 0, 0, 0.5], ["P", "8d", 0.2773, 0.25, 0.125]], "relaxed_in": "r²SCAN", "starting_structure": "a calculated one from the Alexandria database"}, "notes_on_the_results": {"notes": ["Band gap with the coupling: 1.98 eV, direct, at Γ, against 2.00 eV without it.", "Without the coupling, the valence edge at Γ has three levels within 31 meV. With it, the second pair of levels there lies 21 meV lower than the first, and the third 92 meV lower. That fits one threefold level which the crystal field has split, with a split-off energy of 78 meV, though the levels' orbitals weren't examined.", "Without the coupling, the conduction edge isn't a threefold level that lies clear of the other bands, so it gets no split-off energy.", "Spins at the valence edge: the band's two branches lie within 1 meV of each other. Near Γ they have no splitting that is linear in k, or one with a coefficient under 0.05 eV Å. The fit gives about 0.020, which is too small for this tool to resolve.", "Spins at the conduction edge: the band's two branches lie within 1 meV of each other. Near Γ they part by 2αk, with a linear coefficient α of 0.11 eV Å across [0 0 1] and next to nothing along it. The spins turn the opposite way to k as k goes round the point, in Dresselhaus's pattern. Their component along any one axis makes up at most 50% of their squared length, with each direction of k weighted by its splitting squared. Rashba's pattern makes up 0% of the spins' squared length, with the same weights."]}, "run_times": {"this_calculation": ["r²SCAN+SOC single point with band energies (8 atoms, 75 k-points, with a search for the band edges over many further k-points): 19 s on 16 vCPUs (Intel Xeon)."]}}